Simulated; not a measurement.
{"formula": "GeP2Se6", "space_group": "R3", "property": "Bader charges", "method": {"name": "r²SCAN+rVV10, with Bader's analysis of the density", "program": "our DFT code", "known_error": "In our tests on over 100 crystals, our DFT code's and VASP's mean charges of an element differed by 0.01 e in the median, and by about 0.3 e at most, in perchlorates, where our DFT code's match a calculation with all the electrons."}, "notes": ["A Bader charge is not an oxidation state: in a salt it's usually smaller, and in an alloy it also counts how the atoms share the space.", "Our own script averages the atoms' charges, and gives any maximum of the density on a bond between two like atoms of a non-metal or metalloid to those atoms."], "caution": "The crystal's structure or ground state is in some doubt; see the notes after the results.", "values": {"mean_charges_e": {"Ge": 1.01, "P": 0.39, "Se": -0.3}, "mean_basin_volumes_Å3": {"Ge": 13.9, "P": 15.1, "Se": 29.8}}, "structure": {"cell": {"a": 6.245, "c": 19.825}, "sites": [["Ge", "3a", 0, 0, 0], ["P", "3a", 0, 0, 0.2759], ["P", "3a", 0, 0, 0.3878], ["Se", "9b", 0.0048, 0.3181, 0.084], ["Se", "9b", 0.005, 0.6907, 0.9147]], "relaxed_in": "r²SCAN+rVV10", "starting_structure": "a calculated one from the Alexandria database"}, "ground_state": {"method": "r²SCAN+rVV10", "program": "our DFT code", "energy_above_hull_meV_per_atom": 5, "magnetic_order": "none"}, "notes_on_the_results": {"notes": ["The remaining notes are on the crystal's structure and ground state.", "At its size, the gap in r²SCAN+rVV10 is typically 20 to 40% too narrow, by our tests, and can be under half the real one."]}, "run_times": {"this_property": ["Our DFT code, r²SCAN+rVV10 single point with Bader charges (9 atoms, 196 k-points): 40 s on 4 vCPUs (AMD EPYC)."]}}